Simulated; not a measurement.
{"formula": "Y7Cu2Te2", "space_group": "Imm2", "property": "a calculation that gave no result", "of": {"calculation": "the analysis of the shells"}, "method": {"name": "the analysis of the shells, for the crystal as relaxed in r²SCAN", "program": "dft"}, "caution": "The crystal's structure or ground state is in some doubt; see the notes after the results.", "structure": {"cell": {"a": 3.96, "b": 15.581, "c": 9.731}, "sites": [["Y", "2a", 0, 0, 0], ["Y", "4d", 0, 0.1271, 0.4163], ["Y", "4d", 0, 0.3135, 0.6163], ["Y", "4d", 0, 0.3563, 0.2631], ["Cu", "4d", 0, 0.2394, 0.9222], ["Te", "2a", 0, 0, 0.6651], ["Te", "2b", 0, 0.5, 0.7603]], "relaxed_in": "r²SCAN", "starting_structure": "a calculated one, made by putting other elements into a structure from the Materials Project or the Crystallography Open Database and relaxing it with the learned potential PET-OMat"}, "ground_state": {"method": "r²SCAN", "program": "dft", "energy_above_hull_meV_per_atom": 0, "magnetic_order": "antiferromagnetic", "kind_of_order_is_decided_in_this_method": false}, "notes_on_the_results": {"notes": ["The DFT code has no result, since this run didn't finish.", "The remaining notes are on the crystal's structure and ground state.", "The magnetic order is undecided, since the lowest states are too close to rank with confidence. DFT often gives a metal weak moments that the real one lacks, so this one's may not be real.", "In its magnetic order, a distortion shifts atoms by up to 0.01 Å, which is averaged out in the structure that is given."]}, "run_times": {"this_calculation": ["r²SCAN single point with density of states, with its SCF unconverged, 2 runs (22 atoms, 9×9×9 k-mesh, 17×17×17 k-mesh for the density of states, spin-polarised): 46 to 82 min each on 32 vCPUs (AMD EPYC).", "r²SCAN single point with density of states, out of memory (22 atoms, 9×9×9 k-mesh, 17×17×17 k-mesh for the density of states, spin-polarised): 7 s on 32 vCPUs (AMD EPYC).", "Together these used 68 vCPU-hours."]}}